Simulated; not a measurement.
{"formula": "Sc3Ir2PdSn3", "space_group": "P-62m", "property": "electric field gradients and quadrupole couplings", "method": {"name": "r²SCAN", "program": "our DFT code", "known_error": "These runs use's own PAW data, which differ from the ground state's."}, "notes": ["The gradients are for atoms at rest. Vzz is the tensor's principal value of largest size. A coupling is the size of eQVzz/h, for the isotope's tabulated quadrupole moment Q (Stone, IAEA, INDC(NDS)-0833, 2021).", "Spin–orbit coupling is left out, which can move the gradients at and beside Ir and Sn. In our tests it moved some heavy elements' by next to nothing, and Bi's in Bi₂Se₃ by over half."], "caution": "Some of these results are doubtful; see the notes after them.", "structure": {"cell": {"a": 7.629, "c": 3.343}, "sites": [["Sc", "3f", 0.3922, 0, 0], ["Ir", "2d", "1/3", "2/3", 0.5], ["Pd", "1a", 0, 0, 0], ["Sn", "3g", 0.7175, 0, 0.5]], "relaxed_in": "r²SCAN", "starting_structure": "a calculated one from the Open Quantum Materials Database"}, "values": {"sites": {"Sc": {"Vzz_1e21_V_per_m2": 3.09, "asymmetry": 0.62, "isotope": "45Sc", "quadrupole_coupling_size_MHz": 16.4, "highest_NQR_line_MHz": 3.37}, "Ir": {"Vzz_1e21_V_per_m2": 33.4, "asymmetry": 0.0, "Vzz_axis": "along c", "isotope": "191Ir", "quadrupole_coupling_size_MHz": 659, "highest_NQR_line_MHz": 329}, "Pd": {"Vzz_1e21_V_per_m2": 7.94, "asymmetry": 0.0, "isotope": "105Pd", "quadrupole_coupling_size_MHz": 127, "highest_NQR_line_MHz": 38.0}, "Sn": {"Vzz_1e21_V_per_m2": 14.5, "asymmetry": 0.73}}}, "ground_state": {"method": "r²SCAN", "program": "our DFT code", "energy_above_hull_meV_per_atom": 0, "magnetic_order": "none"}, "notes_on_the_results": {"notes": ["By Löwdin's projections in our DFT code, Ir's d orbitals hold 8.16 electrons, and dxy + dx²−y² − (dxz + dyz)/2 − dz² is +0.09, with z along the axis of Vzz. These counts move charge from anions to cations, so they compare only between sites with like neighbours, and to about 0.03 electron. A positive imbalance makes Vzz more positive, but uneven p orbitals, which aren't counted, often outweigh it.", "The gradient at Pd is what is left of large parts that cancel. In our repeats of gradients over 0.3 × 10²¹ V/m² that passed our other checks, our DFT code's and VASP's sizes differed by over a quarter at 3 of 36 sites of Pd.", "The gradient at Ir is less sure than the known error says.", "At Sc, Pd and Sn, a coarser mesh of k-points may change the gradient by up to a quarter, or by 0.04 × 10²¹ V/m² where it is small."]}, "run_times": {"this_property": ["Our DFT code, r²SCAN single point with electric field gradients (9 atoms, 2,904 k-points): 2.1 min on 4 vCPUs (Intel Xeon).", "Our DFT code, r²SCAN single point with electric field gradients on a coarser k-mesh as a check (9 atoms, 1,539 k-points): 93 s on 4 vCPUs (Intel Xeon).", "Our DFT code, r²SCAN single point (9 atoms, 735 k-points): 34 s on 4 vCPUs (AMD EPYC).", "Together these used 17 vCPU-minutes."]}}